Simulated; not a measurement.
{"formula": "IrZnGa4", "space_group": "I4/mcm", "property": "Mössbauer parameters", "of": {"nucleus": "193Ir"}, "method": {"name": "r²SCAN", "program": "dft", "known_error": "These runs use's own PAW data, which differ from the ground state's."}, "notes": ["Spin–orbit coupling is left out, which can move the gradients at and beside Ir. In our tests it moved some heavy elements' by next to nothing, and Bi's in Bi₂Se₃ by over half."], "values": {"sites": {"Ir": {"isomer_shift_mm_per_s": -0.18, "quadrupole_splitting_mm_per_s": 0.15}}}, "structure": {"cell": {"a": 6.31, "c": 9.888}, "sites": [["Ir", "4a", 0, 0, 0.25], ["Zn", "4c", 0, 0, 0], ["Ga", "16l", 0.1494, 0.6494, 0.1415]], "relaxed_in": "r²SCAN", "starting_structure": "a calculated one from the Alexandria database"}, "ground_state": {"method": "r²SCAN", "program": "dft", "energy_above_hull_meV_per_atom": 38, "magnetic_order": "none"}, "notes_on_the_results": {"notes": ["The parameters are for atoms at rest. Velocities are for the γ ray of 73 keV. The splitting has the sign of eQVzz, for the ground level's tabulated quadrupole moment Q of +751 mb (Stone, IAEA, INDC(NDS)-0833, 2021).", "At Ir, a coarser mesh of k-points changes the quadrupole splitting by 0.05 mm/s.", "So its gradient, in 10²¹ V/m², isn't given as a value: Vzz = +0.95 along c (towards a neighbouring Zn) and η = 0.", "By Löwdin's projections in the DFT code, Ir's d orbitals hold 8.19 electrons, and dxy + dx²−y² − (dxz + dyz)/2 − dz² is −0.03, with z along the axis of Vzz. These counts move charge from anions to cations, so they compare only between sites with like neighbours, and to about 0.03 electron. A positive imbalance makes Vzz more positive, but uneven p orbitals, which aren't counted, often outweigh it.", "The isomer shift is against Ir metal, from the density at the nucleus by a straight line that is fitted to the measured shifts of 7 sites. So few sites make the known error itself unsure, and five of them are complex ions, which we calculated in salts of our own choice."]}, "run_times": {"this_property": ["r²SCAN single point with electric field gradients (12 atoms, 10×10×10 k-mesh): 72 s on 4 vCPUs (Intel Xeon).", "r²SCAN single point with electric field gradients on a coarser k-mesh as a check (12 atoms, 432 k-points): 17 s on 4 vCPUs (Intel Xeon).", "r²SCAN single point (12 atoms, 432 k-points): 29 s on 4 vCPUs (AMD EPYC).", "Together these used 7.9 vCPU-minutes."]}}